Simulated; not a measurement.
{"formula": "BaAlSi", "space_group": "P6_3/mmc", "property": "orbital make-up of the electronic states", "method": {"name": "r²SCAN, with Löwdin's projections of the states", "program": "our DFT code", "known_error": "In our tests on 61 crystals, our DFT code and VASP agreed within 0.05 eV on a centre and 1 point on a share nine times in ten, but another choice of orbitals often changes a share by 10 to 60% of itself, and typically moves a centre by 0.1 eV, or by 0.3 for an early metal's d and 0.7 for a metal's p."}, "notes": ["Our DFT code projects the states on free atoms' orbitals, made orthogonal by Löwdin's method, and our own script averages over energy, so counts and shares are approximate.", "A shell's centre is the mean energy of the middle 80% of its filled states, over all its element's atoms, and its marks are the means around their 10% and 90% points. Its count includes its share of the bonds, so a formally empty shell has one too.", "Energies are from the Fermi level, and states are counted down to −17 eV. A shell may have gaps between its marks, so its centre is a mean and needn't be a level. Weight in a distant band can pull a mark far out, and the centre too.", "Densities of states are of both spins, and are converged to about 5%, except beside narrow peaks and in dips. Those at the Fermi level are averaged over about 0.1 eV, so beside a steep edge they take in its tail.", "The rest of the states lies in shells that aren't named, such as most elements' outer s, or in no orbital, as between the atoms. Most metals' empty p shells aren't projected on, so their neighbours' counts and shares take in part of that weight.", "The empty d shell of Ba is projected on for the shares, and not for the counts.", "The d shell of Ba is wide enough to take in part of the neighbours' states, so its weight at the Fermi level can be too high.", "These states are calculated without spin–orbit coupling, which would split Ba 5p."], "values": {"filled_shells": {"Ba 5p": {"electrons_per_atom": 6.0, "centre_eV": -13.76, "lower_mark_eV": -14.0, "upper_mark_eV": -13.2}, "Al 3p": {"electrons_per_atom": 2.5, "centre_eV": -3.01, "lower_mark_eV": -9.0, "upper_mark_eV": -0.3}, "Si 3p": {"electrons_per_atom": 3.5, "centre_eV": -2.66, "lower_mark_eV": -5.7, "upper_mark_eV": -1.3}}, "states_at_the_fermi_level_per_eV_per_atom": 0.46, "mean_states_per_eV_per_atom_in_ranges_from_the_fermi_level": {"−1.5 to 0 eV": 0.34, "−0.3 to 0 eV": 0.53, "0 to 0.3 eV": 0.46, "0 to 1.5 eV": 0.45}, "shares_at_the_fermi_level_percent": {"Ba 5d": 56, "Al 3p": 24, "Si 3p": 12, "the rest": 8}, "states_at_the_fermi_level_per_eV_per_atom_of_its_element": {"Ba 5d": 0.77, "Al 3p": 0.33, "Si 3p": 0.16}}, "structure": {"cell": {"a": 4.304, "c": 20.839}, "sites": [["Ba", "2a", 0, 0, 0], ["Ba", "2b", 0, 0, 0.25], ["Al", "4f", "1/3", "2/3", 0.1255], ["Si", "4f", "1/3", "2/3", 0.6245]], "relaxed_in": "r²SCAN", "starting_structure": "a calculated one from the Alexandria database"}, "ground_state": {"method": "r²SCAN", "program": "our DFT code", "energy_above_hull_meV_per_atom": 0, "magnetic_order": "none"}, "notes_on_the_results": {"notes": ["Within 1.5 eV of the Fermi level the density of states, per eV and atom and averaged over about 0.1 eV, is highest (0.73) at +1.30 eV. Within 1.5 eV of the Fermi level it is lowest (0.016) at −1.00 eV."]}, "run_times": {"this_property": ["Our DFT code, r²SCAN single point with density of states, 2 runs (12 atoms, 300 k-points, 1,296-point k-mesh for the density of states): 17 to 19 s each on 16 vCPUs (AMD EPYC).", "Of these, the runs added for the analysis of the shells (methods run: r²SCAN) used 4.5 vCPU-minutes.", "Of these, the runs added for the analysis of the Fermi level (methods run: r²SCAN) used 5.1 vCPU-minutes.", "A calculation may also rest on runs that weren't added for it."]}}